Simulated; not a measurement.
{"material": "amorphous Al₃₁Ti₂₄B₂₃Si₂₂ oxide", "nominal_atomic_percent": {"Al": 11.36, "B": 8.42, "O": 63.37, "Si": 8.06, "Ti": 8.79}, "how_its_cells_were_made": "The learned potential PET-MAD-S 1.6 cooled 6 melts of about 100 atoms (starting temperature 3600 to 4200 K) at 99 to 120 K/ps, with its pressure corrected to DFT's, to 45% of their starting temperature, and then to 300 K in a few ps. VASP, in r²SCAN+rVV10 without spin, then relaxed each glass's atoms and volume at 0 K. Springs kept the hot anions from pairing. So fast a quench leaves more disorder than a real glass has, and the composition may really crystallise or unmix.", "caution": "Some of these results are doubtful; see the notes after them.", "cells": 6, "density": {"method": "The volume that VASP's r²SCAN+rVV10 gave after the learned potential's quench.", "known_error": "It was 4% from the measured density (root mean square) in 45 oxide glasses and dense films.", "g_per_cm3": 2.71}, "thermal_conductivity": {"method": "Calculated by the harmonic theory of Allen and Feldman, in r²SCAN+rVV10 without spin, by our plane-wave PAW DFT code. That relaxed each cell's atoms again at its volume, to 0.003 eV/Å, and found its force constants by perturbation theory, at 500 eV and Γ. They were interpolated to 4×4×4 wavevectors, with the long-ranged forces of the Born charges. A mode's diffusivity sums its couplings to the others by the heat flux, and we gave that sum's delta function a Gaussian's standard deviation of 1.4 to 1.5 meV, which is four spacings of the lower half of the modes. The modes have Bose–Einstein statistics, and the structure is frozen at every temperature. Anharmonicity, the long free paths of sound waves, any electrons' heat and a film's interfaces are left out.", "known_error": "It usually reads low, and it failed its check on films. For about 55 bulk oxide glasses at room temperature, it gave a median 0.8 of the measured value, and 0.65 to 1.1 for eight in ten. About a quarter of those were measured as diffusivities, which we multiplied by our own heat capacities. For 19 oxide and nitride films the median was 0.8 too, but that range was 0.5 to 1.6, and it predicted the changes between one laboratory's films no better than assuming none. In–Zn and In–Ga–Zn oxides read 0.45 to 0.75, and no oxide of Hf or Zr could be checked. Other temperatures are nearly unchecked, and the cold values can be much lower still, as Si₃N₄'s was at 100 K.", "numerical_tests": "In tests on three to fourteen oxide cells each, other k-points, a higher cutoff or HSE06 moved the value at 300 K by under 2%. Twice the atoms moved Al₂O₃'s by 2%, and SiO₂'s by −1 ± 8%. VASP's force constants, with our own sum, agreed within 3% in two cells.", "cautions": ["Some of these results are doubtful; see the notes after them."], "at_300_k_w_per_m_k": 0.904, "its_standard_error_over_the_cells": 0.03, "by_cell_at_300_k_w_per_m_k": {"1": 0.874, "2": 0.911, "3": 0.807, "4": 0.888, "5": 1.01, "6": 0.93}, "thermal_diffusivity_at_300_k_mm2_per_s": 0.442, "by_temperature_w_per_m_k": {"100 K": 0.439, "150 K": 0.617, "200 K": 0.743, "250 K": 0.835, "300 K": 0.904, "400 K": 0.996, "500 K": 1.05, "600 K": 1.09}, "notes_on_the_results": {"cautions": ["In cell 1, some interpolated modes away from Γ are imaginary, and are left out."]}}, "minimum_thermal_conductivity": {"method": "Cahill and Pohl's formula, for comparison, with the speeds of sound from Voigt's averages of VASP's r²SCAN+rVV10 elastic constants. For those a learned potential proposed how the ions follow a strain.", "known_error": "For about 75 oxides and nitrides, the value at 300 K was a median 1.0 times the measured one, and 0.7 to 1.6 for eight in ten. Such cells' Young's moduli average about a fifth under the measured ones, so the speeds are probably a tenth low.", "longitudinal_and_transverse_speeds_km_per_s": [5.97, 3.34], "at_300_k_w_per_m_k": 1.1, "at_high_temperature_w_per_m_k": 1.3}, "thermodynamics": {"method": "Our harmonic sums over the same r²SCAN+rVV10 modes of our DFT code, at constant volume.", "known_error": "They weren't checked against measurements. They leave out anharmonicity, expansion, the glass transition and the configurational entropy.", "heat_capacity_j_per_g_k": {"100 K": 0.271, "150 K": 0.427, "200 K": 0.557, "250 K": 0.665, "300 K": 0.754, "400 K": 0.884, "500 K": 0.97, "600 K": 1.03}, "vibrational_entropy_at_300_k_j_per_k_and_mole_of_atoms": 14.8, "zero_point_energy_mev_per_atom": 98.3}, "vibrations": {"method": "Our sums over the same harmonic r²SCAN+rVV10 modes and Allen–Feldman diffusivities of our DFT code, with the cells pooled. A participation ratio is 1 where all atoms share a mode's energy equally.", "known_error": "They weren't checked against measurements. In four cells of various glasses, VASP's wavenumbers agreed within about 5 cm⁻¹ (root mean square). So small a cell describes the lowest band poorly, and overstates a localised mode's participation ratio.", "columns": ["per cent of the modes", "their mean diffusivity in mm²/s", "per cent of the conductivity at 300 K", "their mean participation ratio at Γ", "per cent of the infrared intensity at Γ, by the Born charges of every cell"], "by_wavenumber_per_cm": {"0 to 100": [5.5, 0.835, 16.5, 0.42, 0.2], "100 to 200": [13.2, 0.594, 27.3, 0.45, 1.1], "200 to 300": [13.8, 0.494, 22.0, 0.44, 3.3], "300 to 400": [12.3, 0.383, 13.8, 0.43, 6.5], "400 to 500": [9.5, 0.309, 7.4, 0.38, 7.8], "500 to 600": [8.4, 0.277, 4.9, 0.34, 8.8], "600 to 700": [9.2, 0.237, 3.8, 0.28, 10.6], "700 to 800": [6.4, 0.223, 2.0, 0.24, 9.9], "800 to 900": [5.3, 0.193, 1.1, 0.16, 10.4], "900 to 1000": [4.2, 0.179, 0.6, 0.12, 8.6], "1000 to 1100": [4.4, 0.148, 0.4, 0.11, 8.3], "1100 to 1200": [2.5, 0.109, 0.1, 0.07, 5.2], "1200 to 1300": [1.8, 0.135, 0.1, 0.07, 5.9], "1300 to 1400": [1.4, 0.123, 0.0, 0.04, 5.6], "1400 to 1500": [1.3, 0.162, 0.0, 0.04, 4.9], "1500 to 1600": [0.5, 0.128, 0.0, 0.03, 2.5], "1600 to 1700": [0.1, 0.042, 0.0, 0.03, 0.1], "2000 to 2100": [0.1, 0.009, 0.0, 0.02, 0.2]}}, "dielectric_response": {"method": "Perturbation theory in r²SCAN+rVV10 by our DFT code, on a shifted 2×2×2 mesh, with the ions' part from the harmonic modes at Γ. One soft mode can dominate that part in a cell, so these are medians over every cell.", "known_error": "These weren't themselves checked against measurements. In 356 oxide cells both constants were a median 2% above those of a method in VASP, whose static constant erred by about 25% against measured oxides. That one was 1.6 to 1.8 times too high for five of nine films with much La or Zr, and only 0.4 to 0.6 of the four highest measured constants, those of Nb₂O₅, SrTa₂O₆, LaLuO₃ and a bismuth borate.", "electronic_dielectric_constant": 2.9, "static_dielectric_constant": 7.38, "mean_born_charges_e": {"Al": 2.86, "B": 2.41, "O": -1.84, "Si": 3.47, "Ti": 4.1}}, "notes_on_the_results": {"caution": ["In these cells, as last relaxed in r²SCAN+rVV10 by our DFT code, boron has only two neighbours within 2 Å at 1 of 51 sites. The learned potential's fast quench often leaves such atoms, which a real glass needn't have. In r²SCAN+rVV10, cells with them typically have a harmonic mode at 1,800 to 2,100 cm⁻¹, which cells without them lack."]}, "run_times": ["r²SCAN+rVV10 relaxation, perturbation theory with a field and Allen–Feldman sums in our DFT code, 6 runs (98 to 101 atoms): 361 to 584 s each on 16 vCPUs (AMD EPYC)."]}